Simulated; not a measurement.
{"formula": "CaZnOS", "space_group": "P6_3mc", "property": "surface energy and band edges", "of": {"face": "(2 0 -2 1)", "terminations": ["O, with Zn at 0.27 Å, Ca at 0.97 Å and Ca at 1.24 Å beneath it as cut", "Zn, with O at 0.27 Å, S at 0.94 Å and S at 1.21 Å beneath it as cut"]}, "method": {"name": "r²SCAN on a slab", "program": "dft"}, "notes": ["The cut isn't flat, but goes round some atoms.", "The cut breaks 5.8 Ca–S (3.05 Å), 4.7 Ca–O (2.28 Å) and 4.7 Zn–S (2.35 Å) bonds per nm², for the two new faces together.", "The slab's two sides differ, so its energy and stress are their means, and any pair of numbers is in the order of the terminations.", "The slab is bare and stoichiometric. A learned potential (PET-OMat) chose its cut.", "The remaining notes are on the crystal's structure and ground state.", "The gap in r²SCAN is typically 20 to 30% too narrow, by our tests."], "caution": "Some of these results are doubtful; see the notes after them.", "structure": {"cell": {"a": 3.75, "c": 11.333}, "sites": [["Ca", "2b", "1/3", "2/3", 0], ["Zn", "2a", 0, 0, 0.229], ["O", "2a", 0, 0, 0.0616], ["S", "2b", "1/3", "2/3", 0.3107]], "relaxed_in": "r²SCAN", "starting_structure": "a calculated one from the Materials Project", "slab": {"atoms": 88, "thickness_A": 17.7, "surface_cell": {"a": 3.75, "b": 22.97, "gamma": 85.3}}}, "values": {"mean_surface_energy_J_per_m2": null, "ionisation_energy_eV": null, "electron_affinity_eV": null}, "ground_state": {"method": "r²SCAN", "program": "dft", "energy_above_hull_meV_per_atom": 5, "magnetic_order": "none"}, "notes_on_the_results": {"notes": ["As cut, the slab has an electric field inside, from a polar cut or from charge that passes between its sides, and it wasn't relaxed. Another termination of this face needn't have one. Such a field tilts a slab's levels, and makes its energy depend on its thickness. So its figures are unreliable, and none is given as a value."], "on_the_method": {"known_error": "None applies, since it gives no value."}}, "run_times": {"this_property": ["The learned potential PET-OMat, first guess at the structure, which DFT may not use (8 atoms): 16 s on 4 vCPUs (Intel Xeon).", "The learned potential PET-OMat, screening and relaxations of candidate slabs, 4 runs (at most 128 atoms): from 32 s (1 face) to 6.2 min (13 faces) on 16 vCPUs, summing to 9.5 min.", "r²SCAN relaxation in a fixed cell, 4 runs (cell with vacuum): from 30 s (32 atoms, 10 k-points, 6 steps) to 47 s (72 atoms, 6 k-points, 4 steps) on 16 vCPUs (AMD EPYC), summing to 2.7 min.", "r²SCAN single point, 9 runs: from 10 s (8 atoms, 96 k-points) to 2.5 min (8 atoms, 1,575 k-points) on 4 vCPUs (AMD EPYC), summing to 8.7 min.", "r²SCAN single point, 7 runs (cell with vacuum): from 29 s (48 atoms, 8 k-points) to 9.6 min (88 atoms, 45 k-points) on 16 vCPUs (AMD EPYC), summing to 16 min.", "r²SCAN single point with band energies, 2 runs (cell with vacuum): 81 s (48 atoms, 12 k-points, bands at 21 k-points) and 99 s (72 atoms, 8 k-points, bands at 14 k-points) on 16 vCPUs (AMD EPYC).", "r²SCAN single point with band energies, 2 runs (8 atoms, bands at 1 k-point): 6 s (50 k-points) and 6 s (72 k-points) on 4 vCPUs (AMD EPYC).", "HSE06 single point (8 atoms, 50 k-points): 8 s on 16 vCPUs (AMD EPYC).", "HSE06 single point, 2 runs (cell with vacuum): 8.4 min (32 atoms, 8 k-points) and 14 min (48 atoms, 4 k-points) on 16 vCPUs (AMD EPYC).", "Together these used 15 vCPU-hours.", "These runs were for 4 cuts of its faces together."]}}